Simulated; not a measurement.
{"formula": "Hf5N4", "space_group": "R-3m", "property": "plasma frequency and Fermi velocity", "method": {"name": "r²SCAN", "program": "The DFT code and BoltzTraP2 26.3.1", "known_error": "In our tests on 28 metals, its plasma frequencies missed the measured ones by 13% in the median and were mostly too high, most of all in the magnets Fe and FeSn, at 1.7 and 2.6 times the measured."}, "notes": ["BoltzTraP2 interpolated the bands from 1500 irreducible k-points. The sums over the Fermi surface are at 300 K, without spin–orbit coupling. The plasma frequency is Drude's, unscreened. All electrons are taken to have one mean free path λ, which isn't calculated. Correlations that make electrons heavier are left out.", "The remaining notes are on the crystal's structure and ground state.", "Another structure of this formula, one from Alexandria in space group I4/m, lies 21 meV per atom below the crystal."], "values": {"plasma_frequency_eV": 3.57, "rms_fermi_velocity_1e5_m_per_s": 3.68, "resistivity_times_mean_free_path_1e-16_ohm_m2": 15.9, "lowest_plasma_frequency_eV": 3.48, "highest_plasma_frequency_eV": 3.62, "resistivity_times_mean_free_path_along_best_axis_1e-16_ohm_m2": 15.8, "resistivity_times_mean_free_path_along_worst_axis_1e-16_ohm_m2": 15.9}, "structure": {"cell": {"a": 3.191, "c": 39.375}, "sites": [["Hf", "3a", 0, 0, 0], ["Hf", "6c", 0, 0, 0.1997], ["Hf", "6c", 0, 0, 0.401], ["N", "6c", 0, 0, 0.0986], ["N", "6c", 0, 0, 0.3001]], "relaxed_in": "r²SCAN", "starting_structure": "a calculated one, made by putting other elements into a structure from the Materials Project or the Crystallography Open Database and relaxing it with the learned potential PET-OMat"}, "ground_state": {"method": "r²SCAN", "program": "dft", "energy_above_hull_meV_per_atom": 65, "magnetic_order": "none"}, "notes_on_the_results": {"notes": ["The plasma frequency is 3.62 eV in the ab plane and 3.48 along c, with a root mean square of 3.57. On their own k-mesh, these sums have 0.46 states per eV and atom at the Fermi level.", "The resistivity times λ is 15.8 × 10⁻¹⁶ Ω m² in the ab plane and 15.9 along c, with a harmonic mean of 15.9."]}, "run_times": {"this_property": ["r²SCAN single point with band energies (9 atoms, 400 k-points, bands at 72 k-points): 31 s on 4 vCPUs (Intel Xeon).", "r²SCAN single point with band energies, 6 runs (9 atoms, 400 k-points): from 10 s (bands at 320 k-points) to 36 s (bands at 1,500 k-points) on 16 vCPUs (AMD EPYC), summing to 1.8 min.", "BoltzTraP2, band interpolation and Boltzmann transport, 4 runs (9 atoms, 4 bands): from 5 s (72 irreducible k-points) to 18 s (1,500 irreducible k-points) on 4 vCPUs (AMD EPYC), summing to 36 s.", "Together these used 34 vCPU-minutes."]}}